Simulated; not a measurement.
{"formula": "C20H20S4Sn", "space_group": "I-4", "property": "relaxed structure and formation energy", "method": {"name": "r²SCAN+rVV10", "program": "dft", "known_error": "On molecular and organic crystals with hydrogen in our tests, none with a Hubbard U, it put 14 formation energies 0.1 eV per atom below their measured enthalpies, and made volumes 5% too small, on average. Its competing phases and elements may have used any of our builds. Put on one zero, their energies agreed within 0.13 meV per atom in nine of ten, but about one magnetic run in fifty ended in another state."}, "notes": ["The values with spin–orbit coupling rest on a further run, with no atom moved. All the others leave it out.", "The hull is built from a list of measured and predicted phases of these elements, in the same method. Most of those were relaxed by a learned potential and then loosely by DFT, which in a few left the potential's cell as it was.", "The formation energy leaves out zero-point energy, which matters with so much hydrogen.", "The cohesive energy is relative to free atoms, and not to free molecules.", "An organic compound can lie far above the hull and still keep, since its bonds change only over high barriers.", "The groups are judged by their atoms' distances, and leave out bonds to metals.", "A label such as C1 counts that element's sites, in the structure's order.", "Our list of phases has no other structure of this formula, so none was compared.", "In a crystal of molecules, the gap in r²SCAN+rVV10 was typically 35 to 45% narrower than by G₀W₀ in our tests."], "structure": {"cell": {"a": 11.426, "c": 7.587}, "sites": [["Sn", "2a", 0, 0, 0], ["C", "8g", 0.0032, 0.1585, 0.3396], ["C", "8g", 0.0127, 0.7058, 0.6116], ["C", "8g", 0.0391, 0.8581, 0.1713], ["C", "8g", 0.042, 0.7409, 0.4265], ["C", "8g", 0.1186, 0.6811, 0.3202], ["H", "8g", 0.0077, 0.6108, 0.6238], ["H", "8g", 0.0654, 0.0999, 0.4013], ["H", "8g", 0.0709, 0.2573, 0.6535], ["H", "8g", 0.08, 0.7358, 0.7041], ["H", "8g", 0.1016, 0.3343, 0.1497], ["S", "8g", 0.1352, 0.7475, 0.1198]], "relaxed_in": "r²SCAN+rVV10", "before_relaxation": {"source": "a measured one from the Crystallography Open Database", "space_group": "I-4", "cell": {"a": 11.629, "c": 7.592}, "sites": [["Sn", "2a", 0, 0, 0], ["C", "8g", 0.0021, 0.1583, 0.3364], ["C", "8g", 0.0146, 0.7051, 0.6056], ["C", "8g", 0.0386, 0.8602, 0.1694], ["C", "8g", 0.0432, 0.7423, 0.4212], ["C", "8g", 0.1182, 0.6855, 0.3139], ["H", "8g", 0.0081, 0.6212, 0.6097], ["H", "8g", 0.0562, 0.1088, 0.3914], ["H", "8g", 0.0586, 0.2602, 0.6414], ["H", "8g", 0.0756, 0.7303, 0.6859], ["H", "8g", 0.1168, 0.3429, 0.1541], ["S", "8g", 0.134, 0.7531, 0.1142]]}}, "values": {"formation_energy_eV_per_atom": 0.04, "energy_above_hull_meV_per_atom": 217, "cohesive_energy_eV_per_atom": 4.78, "band_gap_eV": 3.88, "gap_is_direct": true, "least_direct_gap_eV": 3.88, "density_g_per_cm3": 1.7, "volume_Å3_per_atom": 11.01, "magnetic_order": "none", "formation_energy_with_spin_orbit_eV_per_atom": 0.04, "band_gap_with_spin_orbit_eV": 3.88, "least_direct_gap_with_spin_orbit_eV": 3.88, "covalent_groups_of_non_metals_per_formula_unit": {"C5H5S": 4}, "dimensions_of_bonding": 0, "is_polar": false, "nearest_neighbours_Å": {"C–H": 1.08, "C–C": 1.37, "C–S": 1.71, "Sn–C": 2.13}, "neighbours": {"Sn": "4 C at 2.13 Å [SnC₄ tetrahedron, angles 105 to 112°]", "C1": "1 H at 1.08 Å and 2 C at 1.38 and 1.42 Å (C–C–C 114°)", "C2": "3 H (2 at 1.09 and 1 at 1.10 Å) and 1 C at 1.50 Å", "C3": "1 C at 1.38 Å, 1 S at 1.72 Å (C–C–S 109°) and 1 Sn at 2.13 Å", "C4": "3 C (1 at 1.37, 1 at 1.42 and 1 at 1.50 Å)", "C5": "1 H at 1.08 Å, 1 C at 1.37 Å and 1 S at 1.71 Å (C–C–S 112°)", "H1, H2, H3, H4 and H5": "1 C at 1.08 to 1.10 Å", "S": "2 C at 1.71 and 1.72 Å (93° apart)"}, "lowest_mixture_of_other_formulas": [{"formula": "CH4", "space_group": "I-43m", "share_of_atoms": 0.556, "formation_energy_eV_per_atom": -0.258, "structure_is_from": "the Materials Project"}, {"formula": "C", "share_of_atoms": 0.333}, {"formula": "SnS2", "space_group": "P-3m1", "share_of_atoms": 0.067, "formation_energy_eV_per_atom": -0.521, "structure_is_from": "the Materials Project"}, {"formula": "S", "share_of_atoms": 0.044}], "energy_above_that_mixture_meV_per_atom": 217}, "measured": ["Measured at 100 K: a = 11.629 Å and c = 7.592 Å (Yap et al., Acta Crystallographica E, 2008; COD 2219805). The relaxed volume is 3.5% smaller. In the measured cell, the relaxed fractional coordinates put every atom but H within 0.08 Å of its measured place, and every H within 0.21 Å. A measured place of H is often rough, above all where it was found with X-rays, which hardly see H and put it too near the atom that it is bonded to.", "Measured: volume 11.41 Å³/atom (100 K, diffraction)."], "notes_on_the_results": {"notes": ["DFT reaches this structure both by itself and after a learned potential has taken the relaxation's first steps. No distortion of lower symmetry was looked for, except any that an order of spins or orbitals brings, so the crystal may be unstable against one.", "The strongest bonds, judged by their lengths, form separate SnC₂₀H₂₀S₄ groups, and the shortest contact between those is H–H at 2.42 Å. Between atoms other than H it is C–C at 3.46 Å.", "The formation energy is relative to grey Sn, graphite, H₂ molecules and orthorhombic S₈.", "No moments survive from a start with parallel spins.", "The band gap is direct, at the zone-boundary point k = (0.5, 0.5, 0). Here k is in the reciprocal axes of the conventional cell."]}, "run_times": {"relaxation_and_ground_state": ["The learned potential PET-MAD, first guess at the structure, which DFT may not use (45 atoms): 29 s on 4 vCPUs (AMD EPYC).", "r²SCAN+rVV10 single point, 3 runs (45 atoms, 3×3×3 k-mesh): from 7 s to 13 s (spin-polarised) on 16 vCPUs (AMD EPYC), summing to 33 s.", "r²SCAN+rVV10 relaxation, 3 runs (45 atoms): from 15 s (96 k-points, 2 steps) to 32 s (3×3×3 k-mesh, 14 steps) on 16 vCPUs (AMD EPYC), summing to 68 s.", "r²SCAN+rVV10 single point with band energies, 3 runs (45 atoms, 3×3×3 k-mesh): from 10 s (bands at 17 k-points) to 12 s (bands at 29 k-points) on 16 vCPUs (AMD EPYC), summing to 33 s.", "r²SCAN+rVV10+SOC single point with band energies (45 atoms, 3×3×3 k-mesh, bands at 11 k-points): 24 s on 16 vCPUs (AMD EPYC).", "Together these used 44 vCPU-minutes."]}}